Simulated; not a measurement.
{"formula": "SrCa2Te3", "space_group": "Immm", "property": "Seebeck coefficient against doping and temperature", "of": {"carriers": "holes"}, "method": {"name": "Boltzmann equation at a constant relaxation time, on r²SCAN's bands with spin–orbit coupling and without rVV10", "program": "The DFT code and BoltzTraP2 26.3.1", "known_error": "In our only tests with gaps over 1 eV in r²SCAN, on three oxides and TiCoSb, whose gaps reach 2.2 eV, it fell short of all 14 measured coefficients, typically by a third."}, "notes": ["BoltzTraP2 interpolated the bands from 309 k-points that symmetry leaves distinct, and misses further points near the edges by about 1 meV.", "Each mass is that of one parabolic band with as many holes and the same conductivity or Seebeck coefficient.", "The values without an axis are for grains of all orientations side by side.", "While one sign of carrier conducts, the coefficient depends on how the relaxation time changes with energy, and not on its length. The second set of values has scattering in proportion to the density of states, which in doped crystals missed measurements by more, nearly always falling short, and sometimes had the wrong sign.", "The highest power factor is sought among the dopings of 10¹⁷ to 10²¹ per cm³ that give the coefficient the carriers' own sign, and leave the Fermi level within 0.5 eV of the gap.", "Doping only moves the Fermi level in the static crystal's bands, which is crude at 10²¹ per cm³. Phonon drag and polarons are left out, and whether the crystal can be so doped or so heated isn't calculated.", "The remaining notes are on the crystal's structure and ground state.", "The gap in r²SCAN+rVV10 is typically 20 to 30% too narrow, by our tests.", "With spin–orbit coupling a gap in r²SCAN+rVV10 is usually too narrow, so it needn't be nearer the real one than the gap without."], "caution": "Some of these results are doubtful; see the notes after them.", "structure": {"cell": {"a": 4.561, "b": 6.472, "c": 13.688}, "sites": [["Sr", "2a", 0, 0, 0], ["Ca", "4i", 0, 0, 0.3345], ["Te", "2d", 0.5, 0, 0.5], ["Te", "4j", 0.5, 0, 0.1738]], "relaxed_in": "r²SCAN+rVV10", "starting_structure": "a calculated one from the Alexandria database"}, "values": {"net_doping_per_cm3": [1e+18, 1e+19, 1e+20, 1e+21], "seebeck_coefficient_microvolt_per_K": {"300 K": [453, 260, 97, 26], "600 K": [546, 350, 167, 52], "900 K": [603, 405, 216, 76]}, "seebeck_coefficient_with_scattering_by_density_of_states_microvolt_per_K": {"300 K": [390, 204, 61, 4], "600 K": [487, 292, 116, 12], "900 K": [541, 344, 157, 22]}, "seebeck_coefficient_by_axis_microvolt_per_K": {"a": {"300 K": [456, 262, 98, 25], "600 K": [548, 351, 167, 51], "900 K": [604, 406, 216, 77]}, "b": {"300 K": [448, 256, 97, 25], "600 K": [544, 348, 166, 51], "900 K": [602, 404, 215, 77]}, "c": {"300 K": [455, 261, 98, 26], "600 K": [547, 351, 167, 52], "900 K": [604, 406, 217, 76]}}, "conductivity_over_relaxation_time_1e18_per_ohm_m_s": {"300 K": [0.055, 0.54, 5.1, 36], "600 K": [0.051, 0.51, 4.8, 36], "900 K": [0.047, 0.47, 4.5, 34]}, "conductivity_over_relaxation_time_by_axis_1e18_per_ohm_m_s": {"a": {"300 K": [0.053, 0.53, 5.1, 36], "600 K": [0.05, 0.5, 4.8, 35], "900 K": [0.047, 0.46, 4.5, 34]}, "b": {"300 K": [0.057, 0.56, 5.2, 36], "600 K": [0.052, 0.52, 4.9, 36], "900 K": [0.047, 0.47, 4.5, 34]}, "c": {"300 K": [0.053, 0.53, 5.1, 36], "600 K": [0.05, 0.5, 4.8, 36], "900 K": [0.047, 0.46, 4.5, 34]}}, "undoped_seebeck_coefficient_microvolt_per_K": {"900 K": -240}, "undoped_seebeck_coefficient_with_scattering_by_density_of_states_microvolt_per_K": {"900 K": -79}, "undoped_seebeck_coefficient_by_axis_microvolt_per_K": {"a": {"900 K": -258}, "b": {"900 K": -240}, "c": {"900 K": -223}}, "undoped_conductivity_over_relaxation_time_1e18_per_ohm_m_s": {"900 K": 0.0002}, "undoped_conductivity_over_relaxation_time_by_axis_1e18_per_ohm_m_s": {"a": {"900 K": 0.00021}, "b": {"900 K": 0.00021}, "c": {"900 K": 0.0002}}, "undoped_carriers_of_each_sign_per_cm3": {"900 K": 1800000000000000.0}, "fermi_level_below_the_valence_band_top_eV": {"300 K": [-0.07, 0.0, 0.1, 0.4], "600 K": [-0.19, -0.07, 0.08, 0.39], "900 K": [-0.35, -0.17, 0.03, 0.37]}, "conductivity_mass_in_electron_masses": {"300 K": [0.52, 0.52, 0.55, 0.78], "600 K": [0.55, 0.56, 0.58, 0.79], "900 K": [0.6, 0.6, 0.63, 0.83]}, "seebeck_mass_in_electron_masses": {"300 K": [0.73, 0.74, 0.75, 0.85], "600 K": [0.75, 0.76, 0.77, 0.87], "900 K": [0.78, 0.78, 0.79, 0.88]}, "highest_power_factor_over_relaxation_time_1e10_W_per_m_K2_s": {"300 K": 5.1, "600 K": 14, "900 K": 24}, "doping_at_that_power_factor_per_cm3": {"300 K": 5e+19, "600 K": 2e+20, "900 K": 3e+20}, "seebeck_coefficient_at_that_power_factor_microvolt_per_K": {"300 K": 134, "600 K": 138, "900 K": 143}, "gap_of_these_bands_eV": 1.71}, "ground_state": {"method": "r²SCAN+rVV10", "program": "dft", "energy_above_hull_meV_per_atom": 11, "magnetic_order": "none"}, "notes_on_the_results": {"notes": ["The bands have a gap of 1.71 eV, against a gap of 1.98 eV without spin–orbit coupling.", "Within 0.3 eV of their top, the valence bands have maxima at Γ (one valley, shared by 2 bands).", "The undoped values hang on the gap, and the coefficient above all on the assumption that electrons and holes have the same relaxation time. At 900 K they hold only for a perfect crystal, since a real one's defects can outnumber so few carriers. At 900 K the coefficient can be tens of μV/K off, since the sums count no state over 18 kT from the Fermi level. At 300 and 600 K the gap is too wide for the sums to give them."]}, "run_times": {"this_property": ["r²SCAN single point, 2 runs (6 atoms): 6 s (48 k-points) and 11 s (192 k-points) on 4 vCPUs (AMD EPYC).", "r²SCAN single point with band energies, 3 runs (6 atoms, 48 k-points): from 11 s (bands at 18 k-points) to 15 s (bands at 38 k-points) on 4 vCPUs (AMD EPYC), summing to 39 s.", "r²SCAN+SOC single point with band energies, 3 runs (6 atoms, 48 k-points): from 11 s (bands at 42 k-points) to 68 s (bands at 179 k-points) on 16 vCPUs, summing to 1.8 min.", "BoltzTraP2, band interpolation and Boltzmann transport (6 atoms, 7 bands, 309 irreducible k-points): 5 s on 4 vCPUs (AMD EPYC).", "BoltzTraP2, band interpolation and search for valleys (6 atoms, 7 bands, 309 irreducible k-points): 4 s on 4 vCPUs (AMD EPYC).", "Together these used 33 vCPU-minutes."]}}